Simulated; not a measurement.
{"formula": "LaIr2GeSi", "space_group": "I4mm", "property": "phonon-limited electrical resistivity", "method": {"name": "Harmonic phonons and their coupling to the electrons by linear response in PBEsol, with spin–orbit coupling, and then the Boltzmann equation, whose result our own script scales to the converged plasma energy", "program": "dft", "known_error": "In our tests on 16 heavy metals it gave 0.6 to 1.3 times the measured resistivities, and typically 0.85 times."}, "notes": ["Ge and Si are ordered here on sites with like surroundings, over which a real sample may mix them at random. The resistivity is the ordered model's. Scattering by disorder is left out, and can far outweigh the phonons', so the disordered alloy's may be many times higher.", "The mesh of phonons stands for a supercell 12 Å wide. The electrons' smearing of 0.4 eV, with which the phonons were calculated, can hide a weak charge-density wave. For the sums over the Fermi surface, the phonons and their coupling were interpolated onto a much denser mesh.", "The resistivity that is given without an axis is the inverse of the conductivity's mean over directions, the mean free path is a mean too, and the plasma energy a root mean square.", "In our tests on 19 superconductors, which were without spin–orbit coupling, λ in PBEsol missed the value inferred from experiment by a factor of 1.4 on average.", "It's in PBEsol since we don't run r²SCAN's linear response with spin–orbit coupling."], "caution": "Some of these results are doubtful; see the notes after them.", "structure": {"cell": {"a": 4.159, "c": 10.507}, "sites": [["La", "2a", 0, 0, 0], ["Ir", "4b", 0, 0.5, 0.2443], ["Ge", "2a", 0, 0, 0.3763], ["Si", "2a", 0, 0, 0.6329]], "relaxed_in": "r²SCAN", "starting_structure": "a guess, made by putting other elements into another crystal's structure, and relaxing or resizing it with learned potentials"}, "values": {"resistivity_300K_microohm_cm": 22, "resistivity_by_axis_300K_microohm_cm": {"a": 36, "c": 13}, "resistivity_rise_300K_percent_per_K": 0.37, "resistivity_77K_microohm_cm": 3.6, "resistivity_of_8nm_wire_along_best_of_three_axes_300K_microohm_cm": 20, "current_weighted_mean_free_path_300K_nm": 9.2, "drude_lifetime_300K_fs": 15, "electronic_thermal_conductivity_by_wiedemann_franz_300K_W_per_m_K": 33, "plasma_energy_eV": 3.8, "plasma_energy_by_axis_eV": {"a": 3.1, "c": 5.0}, "root_mean_square_fermi_speed_1e6_m_per_s": 0.51, "states_of_both_spins_at_fermi_level_per_eV_per_atom": 0.39, "electron_phonon_coupling_lambda": 0.3, "transport_electron_phonon_coupling": 0.3, "phonon_energy_below_which_half_of_the_transport_coupling_lies_meV": 14, "phonon_energy_below_which_half_of_the_resistivity_at_77K_lies_meV": 13}, "ground_state": {"method": "r²SCAN", "program": "dft", "energy_above_hull_meV_per_atom": 0, "magnetic_order": "none"}, "notes_on_the_results": {"notes": ["The values aren't for the structure given, but for the one to which it relaxes again in PBEsol without spin–orbit coupling, where its volume is 2.3% smaller.", "In μΩ cm, the resistivity is 1207 times the transport coupling, λ_tr, over the square of the plasma energy in eV, times 0.95 for how fully 300 K excites the phonons, and times 0.96 for the rest: the current favours the states that scatter least, and the bands change within kT of the Fermi level. The rise with temperature and the value at 77 K are by Ziman's formula, which at 77 K lay 10 to 80% above the full Boltzmann equation in our tests.", "The wire is a square one along c, the best of three directions at right angles, whose walls scatter every electron diffusely. Wires in other directions may differ: in our two tests on cubic metals, they gave up to 7% more in NiAl, and about twice as much in ReO₃.", "The mean free path isn't scaled to the converged plasma energy, and its convergence with the mesh for the Fermi surface wasn't checked. With an eighth of the points on the mesh for the Fermi surface, the resistivity comes out within 1%, and the wire's differs by under 1%. The full mesh's density of states is within 3% of the converged one. The phonons' own mesh wasn't refined. At q = (0.5, 0, 0.5) in the reciprocal axes of the cell that is given, where a distortion would double the primitive cell, the phonons are merely interpolated, so an instability there could be missed."]}, "run_times": {"this_property": ["PBEsol single point, 2 runs (5 atoms): 5 s (128 k-points) and 13 s (972 k-points) on 4 vCPUs (Intel Xeon).", "PBEsol relaxation (5 atoms, 400 k-points, 6 steps): 15 s on 4 vCPUs (Intel Xeon).", "PBEsol+SOC DFPT electron–phonon coupling with its ground state, Boltzmann resistivity and Eliashberg equations (5 atoms, 432 k-points, 16-point q-mesh, 8,192-point fine k- and q-mesh): 3.0 h on 60 vCPUs (Intel Xeon).", "Together these used 177 vCPU-hours."]}}